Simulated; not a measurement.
{"formula": "Sr3RhCu", "space_group": "P2_1/m", "property": "optical response and colour of a metal", "method": {"name": "r²SCAN", "program": "dft", "known_error": "In our tests on 21 metals, its reflectance near 633 nm missed the measured one by 4 percentage points in the median, but by 19 to 28 in copper, TiN and AuAl₂, and in an earlier test by 38 in VN."}, "notes": ["The spectrum is that of independent particles, without local fields or spin–orbit coupling. The free electrons' damping isn't calculated, but taken as 0.1 eV. The transitions between bands are smeared by 0.1 eV, and their lifetimes, which would smooth peaks and dips, are left out.", "A reflectance is a flat surface's at normal incidence, and the colour is that of its mirror reflection in daylight. They and ε are means over polarisations. The film is free-standing and has that mean ε, and the sunlight is AM1.5G. The sphere is far smaller than the wavelength, and a value for a range is a mean over photon energy.", "r²SCAN puts the filled d bands of Cu too high, so any transitions from them begin too low, in a true metal by some tenths of an eV.", "The lowest plasmon is taken as the first energy at which ε₁ rises through zero with an ε₂ under 2, or under 5 if that zero is sharp. The strongest peak of energy loss can lie far higher."], "values": {"unscreened_plasma_energy_of_free_electrons_eV": 2.77, "least_unscreened_plasma_energy_over_polarisations_eV": 2.15, "polarisation_of_plasmon_and_onset": "in the direction in which the crystal conducts best", "lowest_plasmon_eV": 6.38, "interband_onset_eV": null, "reflectance_percent": {"450 nm": 49, "550 nm": 51, "633 nm": 50, "650 nm": 49}, "permittivity_at_633_nm": {"ε1": -0.77, "ε2": 15}, "interband_ε2": {"0.5 eV": 34, "0.75 eV": 28, "1 eV": 23, "1.25 eV": 16, "1.5 eV": 15, "2 eV": 15, "3 eV": 7.2, "5 eV": 2.5}, "plasmonic_quality_−ε1/ε2_at_633_nm": 0.05, "colour_CIELAB": {"L*": 77, "a*": -1, "b*": 2, "C*": 2}, "sunlight_absorbed_by_an_opaque_piece_percent": 48, "daylight_through_a_10_nm_film_percent": 34, "width_of_hyperbolic_range_eV": 0.0, "absorption_of_a_small_sphere_in_water_um2_per_um3": {"400 to 700 nm": 26, "700 to 1350 nm": 8.2}, "mean_interband_ε2_from_800_to_2500_nm": 22}, "structure": {"cell": {"a": 7.145, "b": 4.248, "c": 10.675, "beta": 100.65}, "sites": [["Sr", "2e", 0.2172, 0.25, 0.0716], ["Sr", "2e", 0.2503, 0.25, 0.4362], ["Sr", "2e", 0.7612, 0.25, 0.2416], ["Rh", "2e", 0.923, 0.25, 0.7667], ["Cu", "2e", 0.5714, 0.25, 0.723]], "relaxed_in": "r²SCAN", "starting_structure": "a calculated one from the Alexandria database"}, "ground_state": {"method": "r²SCAN", "program": "dft", "energy_above_hull_meV_per_atom": 66, "magnetic_order": "none"}, "notes_on_the_results": {"notes": ["The free electrons' plasma energy is 2.77 eV (3.5 nearly perpendicular to the bc plane, 2.5 along b and 2.2 at 5° from c). The plasmon is given for light polarised in the direction in which the crystal conducts best. With the transitions between bands, the lowest plasmon lies at 6.38 eV, where that polarisation's ε₁ rises through zero and ε₂, with the free electrons' part, is 1.5.", "For light polarised in the direction in which the crystal conducts best, the ε₂ of the transitions between bands is already over 1 at 0.3 eV, the lowest energy that is looked at, so no onset is given. A clear window, in which it stays under 1 just above the plasmon, is looked for only where the plasmon lies under 5 eV.", "At 633 nm, by axis, ε is −2.7 + 14i at 19° from a, −1.4 + 16i at 30° from c and 1.8 + 15i along b. Depending on the polarisation, the reflectance runs from 46 to 52%, a contrast of 6 points.", "Between 0.5 and 5 eV, a small sphere of it in water absorbs with its most prominent peak at 4.60 eV, where its cross-section for each volume is 123 μm² per μm³ and ε is −2.0 + 2.2i for the polarisation that absorbs most. The sphere's plasmon needs ε₁ near −3.5 and a small ε₂.", "From 0.38 eV to 2.04 eV, ε₁ is negative for one polarisation and positive for another, and that is the widest of several such stretches. But to count as hyperbolic it has to be larger in size than ε₂ in both, and no such range is 0.05 eV wide. Within that stretch it comes nearest at 0.57 eV, where ε is −28 + 43i perpendicular to the bc plane and 10 + 31i along c."]}, "run_times": {"this_property": ["r²SCAN single point with independent-particle optics (10 atoms, 192 k-points, 48-point k-mesh for the optics, 194 bands, k·p interpolation between the k-points): 47 s on 16 vCPUs (AMD EPYC)."]}}